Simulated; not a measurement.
{"formula": "Ba2YNbO6", "space_group": "C2/m", "property": "Bader charges", "method": {"name": "r²SCAN, with Bader's analysis of the density", "program": "our DFT code", "known_error": "In our tests on over 100 crystals, our DFT code's and VASP's mean charges of an element differed by 0.01 e in the median, and by about 0.3 e at most, in perchlorates, where our DFT code's match a calculation with all the electrons."}, "notes": ["A Bader charge is not an oxidation state: in a salt it's usually smaller, and in an alloy it also counts how the atoms share the space.", "Our own script averages the atoms' charges, and gives any maximum of the density on a bond between two like atoms of a non-metal or metalloid to those atoms.", "The remaining notes are on the crystal's structure and ground state.", "In a wide-gap oxide of Ti, V, Nb, Ta, Mo or W, the gap in r²SCAN is typically 0 to 15% below the measured edge of absorption, by our tests."], "structure": {"cell": {"a": 10.343, "b": 5.973, "c": 5.992, "beta": 125.34}, "sites": [["Ba", "4i", 0.2497, 0, 0.7487], ["Y", "2a", 0, 0, 0], ["Nb", "2d", 0, 0.5, 0.5], ["O", "4i", 0.2646, 0, 0.2274], ["O", "8j", 0.0191, 0.2639, 0.2841]], "relaxed_in": "r²SCAN", "starting_structure": "a calculated one from the Alexandria database"}, "values": {"mean_charges_e": {"Ba": 1.58, "Y": 2.21, "Nb": 2.87, "O": -1.37}, "mean_basin_volumes_Å3": {"Ba": 22.9, "Y": 11.9, "Nb": 8.8, "O": 14.1}}, "ground_state": {"method": "r²SCAN", "program": "our DFT code", "energy_above_hull_meV_per_atom": 0, "magnetic_order": "none"}, "run_times": {"this_property": ["Our DFT code, r²SCAN single point with Bader charges (10 atoms, 294 k-points): 22 s on 4 vCPUs (AMD EPYC)."]}}